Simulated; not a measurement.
{"formula": "Li2Sn5Cl12", "space_group": "C2/m", "property": "Mössbauer parameters", "of": {"nucleus": "119Sn"}, "method": {"name": "r²SCAN+rVV10", "program": "dft", "known_error": "In our tests its isomer shifts missed 27 measured ones by 0.12 mm/s on average, and its splittings were typically a quarter off, and too large for tin(II)."}, "notes": ["The parameters are for atoms at rest. Velocities are for the γ ray of 23.87 keV. The splitting has the sign of eQVzz, for the excited level's tabulated quadrupole moment Q of −132 mb (Stone, IAEA, INDC(NDS)-0833, 2021). A site's number counts its element's sites in the structure's order.", "The isomer shift is against CaSnO₃ or SnO₂, from the density at the nucleus by a straight line that is fitted to the measured shifts of 27 sites. How well it ranks similar crystals hasn't been tested.", "Spin–orbit coupling is left out, which can move the gradients at and beside Sn. In our tests it moved some heavy elements' by next to nothing, and Bi's in Bi₂Se₃ by over half.", "The remaining notes are on the crystal's structure and ground state.", "The gap of a halide in r²SCAN+rVV10 is typically 25 to 35% too narrow, by our tests."], "values": {"sites": {"Sn1": {"isomer_shift_mm_per_s": 4.35, "quadrupole_splitting_mm_per_s": 0.84, "Vzz_1e21_V_per_m2": -9.93, "asymmetry": 0.31, "Vzz_axis": "along c (towards a neighbouring Cl)"}, "Sn2": {"isomer_shift_mm_per_s": 4.06, "quadrupole_splitting_mm_per_s": 0.92, "Vzz_1e21_V_per_m2": -10.6, "asymmetry": 0.52, "Vzz_axis": "at 46° to its shortest bond (to Cl)"}, "Sn3": {"isomer_shift_mm_per_s": 4.26, "quadrupole_splitting_mm_per_s": 0.38, "Vzz_1e21_V_per_m2": -4.56, "asymmetry": 0.18, "Vzz_axis": "at 44° to its shortest bond (to Cl)"}}, "mean_isomer_shift_mm_per_s": 4.2}, "structure": {"cell": {"a": 15.846, "b": 7.494, "c": 8.904, "beta": 107.32}, "sites": [["Li", "4g", 0, 0.2199, 0], ["Sn", "2c", 0, 0, 0.5], ["Sn", "4i", 0.3191, 0, 0.6828], ["Sn", "4i", 0.3272, 0, 0.1862], ["Cl", "4i", 0.0068, 0, 0.8092], ["Cl", "4i", 0.4972, 0, 0.7919], ["Cl", "8j", 0.1407, 0.2569, 0.5771], ["Cl", "8j", 0.1645, 0.2608, 0.0942]], "relaxed_in": "r²SCAN+rVV10", "starting_structure": "a calculated one from the Alexandria database"}, "ground_state": {"method": "r²SCAN+rVV10", "program": "dft", "energy_above_hull_meV_per_atom": 52, "magnetic_order": "none"}, "notes_on_the_results": {"notes": ["By Löwdin's projections, Sn1's valence shell holds 1.95 s and 1.30 p electrons, of which the p orbital along the axis of Vzz holds 0.47 electrons, and the two across it 0.41 each on average; Sn2's valence shell holds 1.92 s and 1.34 p electrons, of which the p orbital along the axis of Vzz holds 0.52 electrons, and the two across it 0.41 each on average; Sn3's valence shell holds 1.94 s and 1.28 p electrons, of which the p orbital along the axis of Vzz holds 0.46 electrons, and the two across it 0.41 each on average. These counts move charge from anions to cations, so they compare only between sites with like neighbours, and to about 0.03 electron. In our tests an imbalance of under 0.2 electron followed the gradient poorly. In a few test crystals an s electron was worth about +3.6 mm/s of shift, and a p electron −0.4."]}, "run_times": {"this_property": ["r²SCAN+rVV10 single point with electric field gradients (19 atoms, 96 k-points): 17 s on 16 vCPUs (Intel Xeon).", "r²SCAN+rVV10 single point (19 atoms, 96 k-points): 29 s on 16 vCPUs (Intel Xeon).", "Together these used 12 vCPU-minutes."]}}